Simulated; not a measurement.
{"material": "Pbcn Mo₂C(010) on P4₂/n Ag₄SiO₄(110)", "family": "metals on semiconductors and insulators", "design": {"substrate": "Ag4SiO4", "film": "Mo2C", "fit": 1}, "method": "One abrupt interface between two stoichiometric slabs in vacuum, at 0 K, with the film strained to the substrate. Indices are on the axes of each space group's standard setting. Each crystal was relaxed beforehand in r²SCAN+rVV10 in VASP. The learned potential PET-MAD ranked its faces and endings, and with D3 chose the arrangement, and but for magnetic metals and some other magnets set the film's thinning and inner displacements and each slab's far face, which DFT holds as they are. r²SCAN+rVV10 in our DFT code (PAW, 480 eV, dipole correction) relaxed up to 6 Å on each side of the interface, and the same atoms of each slab alone, for up to three pairs of endings. The values are those of the pair with the highest work of separation less the cost of its two cuts, which is the potential's less what the bare slabs gain in DFT. Band edges are those of the unstrained bulk crystals in HSE06, plus any spin–orbit shift from r²SCAN in VASP, lined up by the atoms' potentials in each slab's middle, and followed to the interface along any field there.", "check_against_measurements": {"summary": "The barriers were compared with published measurements on 249 pairs, whatever face was measured and with a pair's two barriers related by its measured gap, and were 0.45 eV off for electrons and 0.53 for holes (root mean square), with the largest misses on wide gaps. Their differences between two substrates under one metal beat predicting none, though for electrons only narrowly without the gaps of over 5 eV, but those between two metals on one substrate didn't: they were 0.44 eV off against 0.38, though 70% of those measured at 0.2 eV or more had the right sign. The works were compared with those of 62 pairs, mostly from liquid drops on ceramics or glass and then raised by 28% (the median by which the solid metals' calculated surface energies exceed their liquids' measured surface tensions), and were 0.76 J/m² too high on average, most of all on nitrides, SiC and diamond, and their differences were worse than predicting none (1.04 against 0.54 J/m²). The dipole is unchecked. Where two metals' barriers were calculated to differ by 0.65 eV or more, the measured difference was typically a third of that, so a ranking of metals is the calculation's, and may not hold in real contacts. The 25 electron barriers that were calculated at 0.6 eV or less, with 1.5 eV or more for holes, were 0.5 eV too low on average. About a fifth of the library was added after this comparison: most of its magnets, ordered alloys and semimetals, every crystal of over 24 atoms, and those with Pr, Nd or a noble gas. Eleven electron barriers with those metals, seven of them Cr's, were then 0.77 eV off, or 0.43 without Cr on BN, which was 2.2 eV too low. Three more were stopped unfinished.", "properties": {"electron barrier": {"bar": "missed, with an error in a change of substrate of 0.63 eV, against a bar of 0.40 and 1.31 for predicting no change", "least_change_taken_as_resolved": "0.65 eV"}, "hole barrier": {"bar": "missed, with an error in a change of substrate of 0.80 eV, against a bar of 0.40 and 1.71 for predicting no change", "least_change_taken_as_resolved": "0.8 eV"}}, "failed": {"a barrier's change between two metals on one substrate": "an error of 0.44 eV, against a bar of 0.40 and 0.38 for predicting no change", "work of separation": "an error in a change of 1.04 J/m², against a bar of 0.45 and 0.54 for predicting no change"}}, "known_limit": "Against measurements of liquid metals on crystals with a gap, this method's works of separation did worse than predicting no change. They are those of ideal, clean faces, and can be many times the measured ones, above all on diamond, SiC and nitrides.", "warnings": ["Nothing tests how far the two crystals would react in time, or whether this interface could be grown. Other faces, endings or oxygen contents can give very different values."], "caution": "Some of these results are doubtful; see the notes after them.", "substrate": {"formula": "Ag4SiO4", "space_group": "P4_2/n", "lattice_lengths_A": [7.396, 7.396, 4.676], "face": "(110)", "cells_in_the_ending": 1, "outer_planes_before_relaxing": "Ag₂, Ag₂O₂ at 1.1 Å, O₂ at 1.7 Å, Si₂ at 2.3 Å", "on_the_relaxed_bare_face": "each element's outermost atom lies at a depth of 0.0 Å for Ag, 0.4 Å for O and 1.7 Å for Si", "hse06_gap_eV": 1.8, "r2scan_rvv10_gap_without_spin_orbit_coupling_eV": 0.93, "spin_orbit_coupling_included": true, "bare_ionisation_energy_eV": 5.4, "bare_electron_affinity_eV": 3.6}, "film": {"formula": "Mo2C", "space_group": "Pbcn", "lattice_lengths_A": [4.721, 6.046, 5.207], "face": "(010)", "cells_in_the_ending": 1, "outer_planes_before_relaxing": "Mo₂C, Mo₂C at 1.5 Å", "on_the_relaxed_bare_face": "each element's outermost atom lies at a depth of 0.0 Å for C and 0.2 Å for Mo", "note": "The lattice lengths are the unstrained crystal's, and the bare levels the strained film's.", "bare_work_function_eV": 4.43}, "fit": "2 cells of Mo₂C(010) on 1 of Ag₄SiO₄(110), with [100] along [001], in 48.9 Å² and 138 atoms; the film is strained by +0.4% and −0.9% in the plane and +0.4% along its normal", "values": {"electron_barrier_eV": 0.5, "hole_barrier_eV": 1.3, "work_of_separation_J_per_m2": 2.88, "shortest_distance_across_A": 2.1, "interface_dipole_eV": 0.33}, "standard_errors": {"work_of_separation_J_per_m2": 0.16, "electron_barrier_eV": 0.18, "hole_barrier_eV": 0.18, "interface_dipole_eV": 0.08, "shortest_distance_across_A": 0.01}, "definitions": {"electron_barrier_eV": "The substrate's conduction edge less the Fermi level.", "hole_barrier_eV": "The Fermi level less the substrate's valence edge.", "work_of_separation_J_per_m2": "The energy to part the interface into two relaxed slabs, with the film still strained.", "shortest_distance_across_A": "The shortest distance between an atom of the substrate and one of the film.", "interface_dipole_eV": "How far joining raises the film's levels against the substrate's, from where a common vacuum level puts them.", "standard_errors": "Rough allowances for tied endings, a field in a slab, charge in r²SCAN's bands or a semimetal's gap on the k-mesh. They aren't statistical, and leave out the method's own error."}, "search": ["the learned potential PET-MAD, with D3's dispersion, relaxed 32 placings of 2 pairs of endings, and has a work of separation of 2.89 J/m² for this one", "Ag₄SiO₄ ends, before relaxing and in one cell of its face, in Ag₂, Ag₂O₂ at 1.1 Å, O₂ at 1.7 Å, Si₂ at 2.3 Å", "Mo₂C ends, before relaxing and in one cell of its face, in Mo₂C, Mo₂C at 1.5 Å"], "other_endings": ["in the same DFT with Mo₂C ending in another arrangement of the same planes, which ranks 0.31 J/m² behind: electron barrier 0.14 eV, hole barrier 1.66 eV, dipole +0.48 eV and work of separation 2.57 J/m², with a bare work function of 4.22 eV for Mo₂C and Mo–O nearest across (its joined cell's furthest atom, of Ag, moved 1.70 Å; less sure, for charge in r²SCAN's own bands and a rearranged joined cell)", "another pair of endings ties with the first, in this ranking or in the potential's alone, so its values could have come first"], "bonding": "shortest distance across 2.10 Å (Mo–O, the film's atom first); contacts within 1.17 times their covalent radii and 0.7 Å of both atoms' shortest: Mo–O 8.2 per nm² at 2.10–2.15 Å, C–Ag 8.2 per nm² at 2.19–2.51 Å, Mo–Ag 8.2 per nm² at 2.65–2.95 Å", "structure": {"cell_A": [[4.676, 0.0, 0.0], [0.0, 10.46, 0.0], [0.0, 0.0, 50.4]], "symbols": "Ag Ag O O Ag Ag O O Si Si O O Ag Ag O O Ag Ag Ag Ag O O Ag Ag O O Si Si O O Ag Ag O O Ag Ag Ag Ag O O Ag Ag O O Si Si O O Ag Ag O O Ag Ag Ag Ag O O Ag Ag O O Si Si O O Ag Ag O O Ag Ag Ag Ag O O Ag Ag O O Si Si O O Ag Ag O O Ag Ag Mo Mo C C Mo Mo Mo Mo C C Mo Mo Mo Mo C C Mo Mo Mo Mo C C Mo Mo Mo Mo C C Mo Mo Mo Mo C C Mo Mo Mo Mo C C Mo Mo Mo Mo C C Mo Mo", "substrate_atoms": 90, "positions_from_the_learned_potential_A": [[0.22, 3.99, 7.01], [2.11, 9.22, 7.02], [0.81, 0.5, 7.45], [1.52, 5.73, 7.45], [2.04, 2.11, 7.85], [0.29, 7.34, 7.85], [3.14, 3.82, 8.26], [3.87, 9.05, 8.27], [0.03, 10.37, 8.76], [2.31, 5.14, 8.75], [3.75, 1.11, 9.32], [3.26, 6.34, 9.32], [0.15, 2.89, 9.97], [2.18, 8.11, 9.98], [1.36, 4.66, 10.01], [0.98, 9.89, 10.01], [2.57, 1.06, 11.07], [4.45, 6.29, 11.06], [4.48, 9.32, 11.74], [2.53, 4.1, 11.74], [0.93, 5.77, 12.78], [1.41, 0.54, 12.78], [2.14, 7.5, 12.88], [0.2, 2.27, 12.88], [3.26, 9.22, 13.47], [3.75, 3.99, 13.47], [0.0, 5.23, 14.01], [2.34, 0.0, 14.01], [3.75, 6.47, 14.55], [3.26, 1.24, 14.55], [0.2, 8.19, 15.15], [2.14, 2.96, 15.15], [1.41, 9.92, 15.25], [0.93, 4.69, 15.25], [2.53, 6.36, 16.28], [4.48, 1.13, 16.28], [4.48, 4.1, 16.97], [2.53, 9.32, 16.97], [0.93, 0.54, 18.01], [1.41, 5.77, 18.01], [2.14, 2.27, 18.11], [0.2, 7.5, 18.11], [3.26, 3.99, 18.7], [3.75, 9.22, 18.7], [0.0, 0.0, 19.24], [2.34, 5.23, 19.24], [3.75, 1.24, 19.78], [3.26, 6.47, 19.78], [0.2, 2.96, 20.38], [2.14, 8.19, 20.38], [1.41, 4.69, 20.48], [0.93, 9.92, 20.48], [2.53, 1.13, 21.51], [4.48, 6.36, 21.51], [4.48, 9.32, 22.2], [2.53, 4.1, 22.2], [0.93, 5.77, 23.24], [1.41, 0.54, 23.24], [2.14, 7.5, 23.34], [0.2, 2.27, 23.34], [3.26, 9.22, 23.93], [3.75, 3.99, 23.93], [0.0, 5.23, 24.47], [2.34, 0.0, 24.47], [3.75, 6.47, 25.01], [3.26, 1.24, 25.01], [0.2, 8.19, 25.61], [2.14, 2.96, 25.61], [1.41, 9.92, 25.71], [0.93, 4.69, 25.71], [2.54, 6.28, 26.74], [0.12, 1.26, 26.67], [4.48, 4.0, 27.51], [2.67, 9.44, 27.38], [1.8, 10.4, 29.75], [1.39, 5.59, 28.5], [2.42, 1.87, 28.14], [0.58, 7.54, 28.37], [3.2, 3.91, 29.32], [4.18, 9.29, 28.87], [0.19, 0.03, 29.71], [2.5, 5.33, 29.66], [4.5, 1.49, 29.12], [3.5, 6.58, 29.76], [3.68, 3.29, 31.43], [2.53, 8.5, 30.68], [1.85, 5.22, 31.22], [4.37, 10.41, 31.33], [1.3, 2.28, 30.66], [0.25, 7.14, 31.33], [0.99, 6.87, 43.17], [2.93, 8.65, 43.16], [1.96, 10.37, 43.39], [4.3, 7.76, 41.85], [0.83, 9.48, 41.78], [3.11, 0.81, 41.79], [3.12, 8.66, 40.33], [0.81, 6.86, 40.32], [4.3, 10.38, 40.3], [1.97, 7.76, 38.78], [3.16, 0.81, 38.78], [0.77, 9.48, 38.78], [0.78, 6.86, 37.29], [3.15, 8.66, 37.3], [1.97, 10.37, 37.29], [4.31, 7.75, 35.8], [0.85, 9.46, 35.72], [3.08, 0.82, 35.72], [3.11, 8.63, 34.36], [0.8, 6.89, 34.28], [4.29, 10.38, 34.23], [1.97, 7.85, 32.73], [3.0, 0.69, 32.76], [0.95, 9.59, 32.81], [0.99, 1.64, 43.17], [2.93, 3.42, 43.16], [1.96, 5.14, 43.39], [4.3, 2.53, 41.85], [0.83, 4.25, 41.78], [3.11, 6.04, 41.79], [3.12, 3.43, 40.33], [0.81, 1.63, 40.32], [4.3, 5.15, 40.3], [1.97, 2.53, 38.78], [3.16, 6.04, 38.78], [0.77, 4.25, 38.78], [0.78, 1.63, 37.31], [3.16, 3.43, 37.3], [1.97, 5.15, 37.29], [4.29, 2.54, 35.81], [0.82, 4.26, 35.75], [3.12, 6.02, 35.73], [3.16, 3.38, 34.26], [0.84, 1.64, 34.38], [4.32, 5.14, 34.2], [1.92, 2.4, 32.74], [2.96, 6.04, 32.89], [1.01, 4.25, 32.9]], "relaxed_positions_A": [[0.22, 3.99, 7.01], [2.11, 9.22, 7.02], [0.81, 0.5, 7.45], [1.52, 5.73, 7.45], [2.04, 2.11, 7.85], [0.29, 7.34, 7.85], [3.14, 3.82, 8.26], [3.87, 9.05, 8.27], [0.03, 10.37, 8.76], [2.31, 5.14, 8.75], [3.75, 1.11, 9.32], [3.26, 6.34, 9.32], [0.15, 2.89, 9.97], [2.18, 8.11, 9.98], [1.36, 4.66, 10.01], [0.98, 9.89, 10.01], [2.57, 1.06, 11.07], [4.45, 6.29, 11.06], [4.48, 9.32, 11.74], [2.53, 4.1, 11.74], [0.93, 5.77, 12.78], [1.41, 0.54, 12.78], [2.14, 7.5, 12.88], [0.2, 2.27, 12.88], [3.26, 9.22, 13.47], [3.75, 3.99, 13.47], [0.0, 5.23, 14.01], [2.34, 0.0, 14.01], [3.75, 6.47, 14.55], [3.26, 1.24, 14.55], [0.2, 8.19, 15.15], [2.14, 2.96, 15.15], [1.41, 9.92, 15.25], [0.93, 4.69, 15.25], [2.53, 6.36, 16.28], [4.48, 1.13, 16.28], [4.48, 4.1, 16.97], [2.53, 9.32, 16.97], [0.93, 0.54, 18.01], [1.41, 5.77, 18.01], [2.14, 2.27, 18.11], [0.2, 7.5, 18.11], [3.26, 3.99, 18.7], [3.75, 9.22, 18.7], [0.0, 0.0, 19.24], [2.34, 5.23, 19.24], [3.75, 1.24, 19.78], [3.26, 6.47, 19.78], [0.2, 2.96, 20.38], [2.14, 8.19, 20.38], [1.41, 4.69, 20.48], [0.93, 9.92, 20.48], [2.53, 1.13, 21.51], [4.48, 6.36, 21.51], [4.48, 9.32, 22.2], [2.53, 4.1, 22.2], [0.93, 5.77, 23.24], [1.41, 0.54, 23.24], [2.14, 7.5, 23.34], [0.2, 2.27, 23.34], [3.26, 9.22, 23.93], [3.75, 3.99, 23.93], [0.0, 5.23, 24.47], [2.34, 0.0, 24.47], [3.75, 6.47, 25.01], [3.26, 1.24, 25.01], [0.2, 8.19, 25.61], [2.14, 2.96, 25.61], [1.41, 9.92, 25.71], [0.93, 4.69, 25.71], [2.55, 6.24, 26.76], [0.12, 1.26, 26.68], [4.6, 3.93, 27.58], [2.62, 9.46, 27.42], [1.71, 10.42, 29.63], [1.44, 5.63, 28.56], [2.39, 1.96, 28.12], [0.5, 7.52, 28.39], [3.24, 3.95, 29.37], [4.09, 9.25, 28.96], [0.09, 0.02, 29.74], [2.53, 5.34, 29.73], [4.28, 1.49, 29.33], [3.51, 6.6, 29.92], [3.8, 3.19, 31.4], [2.51, 8.61, 30.72], [1.87, 5.16, 31.29], [4.41, 10.3, 31.43], [1.47, 2.11, 30.71], [0.31, 7.16, 31.39], [1.06, 6.79, 43.27], [2.99, 8.57, 43.27], [2.02, 10.29, 43.49], [4.36, 7.68, 41.95], [0.89, 9.4, 41.88], [3.17, 0.73, 41.89], [3.18, 8.58, 40.43], [0.87, 6.79, 40.42], [4.37, 10.3, 40.4], [2.03, 7.68, 38.88], [3.22, 0.74, 38.88], [0.83, 9.4, 38.88], [0.85, 6.78, 37.38], [3.21, 8.57, 37.38], [2.03, 10.3, 37.4], [4.38, 7.66, 35.89], [0.9, 9.4, 35.83], [3.15, 0.73, 35.84], [3.19, 8.55, 34.43], [0.87, 6.8, 34.38], [4.34, 10.29, 34.34], [2.03, 7.77, 32.76], [3.11, 0.68, 32.85], [1.01, 9.52, 32.9], [1.06, 1.56, 43.27], [2.99, 3.34, 43.27], [2.02, 5.06, 43.49], [4.36, 2.45, 41.95], [0.89, 4.17, 41.88], [3.17, 5.96, 41.89], [3.18, 3.35, 40.43], [0.87, 1.56, 40.42], [4.37, 5.07, 40.4], [2.03, 2.45, 38.88], [3.22, 5.97, 38.88], [0.83, 4.17, 38.88], [0.84, 1.56, 37.4], [3.21, 3.35, 37.4], [2.03, 5.07, 37.39], [4.34, 2.47, 35.9], [0.9, 4.19, 35.81], [3.17, 5.93, 35.81], [3.25, 3.29, 34.3], [0.86, 1.55, 34.48], [4.37, 5.07, 34.24], [1.94, 2.32, 32.84], [3.04, 5.97, 32.91], [1.05, 4.16, 32.94]], "largest_force_eV_per_A": 0.079}, "notes_on_the_results": {"warnings": ["The joined cell has rearranged, moving an atom of Ag in Ag₄SiO₄ by 1.9 Å, and another search could end elsewhere.", "The calculated cell of Ag₄SiO₄ differs in shape from its measured one by over 5%, so the fit and the strains may not be the real crystal's."]}, "run_times": ["structure search with the learned potential PET-MAD and D3 (138 atoms): 287 s on 16 vCPUs (Intel Xeon).", "r²SCAN+rVV10 potentials and edges of a bulk crystal in our DFT code (18 atoms): 8 s on 16 vCPUs (AMD EPYC).", "HSE06 band edges of a bulk crystal in our DFT code (18 atoms): 10 s on 16 vCPUs (AMD EPYC).", "r²SCAN+rVV10 relaxation of a slab in our DFT code, 5 runs (48 to 138 atoms): 43 to 1,045 s each on 16 vCPUs (AMD EPYC).", "r²SCAN+rVV10 single point of a slab in our DFT code, 2 runs (138 atoms): 296 to 356 s each on 60 vCPUs (AMD EPYC, Intel Xeon).", "r²SCAN+rVV10 single point of a slab in our DFT code, 3 runs (48 to 90 atoms): 41 to 273 s each on 16 vCPUs (AMD EPYC)."]}